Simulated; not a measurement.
{"material": "amorphous SiO₂/largely crystalline HfO₂ with an oxide layer of 75% Al and 25% Ti", "family": "dipole layers between amorphous silica and largely crystalline hafnia", "design": {"dopant": "Al", "codopant": "Ti", "share": 25}, "added_cations_1e14_per_cm2": {"Al": 5.44, "Ti": 1.81}, "method": "Learned potentials made this structure. NEP89 quenched the two films, and PET-MAD relaxed them, and then, with every mass set to 25 u, melted the middle of the stack at 5000 K, held it at 3200 K for 4.5 ps, cooled it to 1400 K in 9 ps and then to 100 K, and relaxed it. r²SCAN at 500 eV (PAW, Γ point, dipole correction) then relaxed it for up to 12 steps, towards 0.12 eV/Å. Atoms tagged 0 stayed where the potentials put them, and those tagged 2 moved as one body. The undoped stacks' and crystalline oxides' values were calculated beforehand in the DFT code, with the same PAW files. A threshold shift is the vacuum step of a blank, which is the same stack with a layer of HfO₂, less this stack's.", "check_against_measurements": "This method missed its check: for six elements, differences between mean shifts were 0.32 V off, where 0.25 was allowed and predicting no change gives 0.44. That supports a large change's direction, and not its size. The other quantities are unchecked. Measured with Al alone, in other stacks: +40 mV for each 10¹⁴/cm² (Suarez-Segovia et al., IEEE Electron Device Letters), and +0.12 V for 0.56 nm of its oxide (Zheng et al., IEEE Transactions on Electron Devices, 2022). Measured with Ti alone, in other stacks: about +0.25 V for 1 nm of its oxide (Maeng et al., Applied Physics Letters 96, 082905, 2010).", "limits": "There is no silicon channel, gate metal or fixed charge, and the layer was put at the interface by hand. The potentials have no explicit long-range electrostatics. PET-MAD's energies favour large dipoles more than r²SCAN's do, so it probably exaggerates differences between layers. The slab's free faces can set its gap. The melt's height is fixed by an assumed volume for each oxide, which the added thickness mostly repeats.", "note": "This is one small glass. Its step scatters from glass to glass by 0.6 to 1.2 V, depending on the layer, so only the mean of many is a prediction. A state's shares are as the DFT code divides it among the atoms, and another division would give other shares.", "zero_of_the_shifts": "The blank only adds HfO₂ to HfO₂, which should shift nothing, yet its vacuum step lies 0.26 ± 0.05 V from that of the stack with no layer, for an unknown cause. So the zero of these shifts is unsure by about that much, and those from the blank were mostly more negative than the measured ones.", "threshold_shift_of_all_cells_V": {"mean": 0.167, "standard_error": 0.069, "cells": 128, "mean_from_the_stack_with_no_layer": 0.431}, "r2SCAN": {"vacuum_step_hafnia_less_silica_eV": -2.514, "slab_gap_eV": 3.651, "highest_filled_state_shares": {"O": 0.95, "Si": 0.04, "Hf": 0.0, "Al": 0.0, "Ti": 0.0}, "lowest_empty_state_shares": {"O": 0.21, "Si": 0.01, "Hf": 0.02, "Al": 0.01, "Ti": 0.75}, "threshold_shift_V": 0.128, "largest_force_left_eV_per_angstrom": 0.103, "dopants": {"Al": {"effective_coordination_number": 4.27, "oxygen_bond_angstrom": 1.817, "share_of_its_oxygens_on_Si": 0.27, "share_of_its_oxygens_on_Hf": 0.77}, "Ti": {"effective_coordination_number": 4.33, "oxygen_bond_angstrom": 1.862, "share_of_its_oxygens_on_Si": 0.56, "share_of_its_oxygens_on_Hf": 0.56}}, "Si_O_Si_bridges": 41, "oxygens_on_one_Si": 14, "O_O_bonds": 0}, "structure_from_the_learned_potentials": {"cell_angstrom": [10.5, 10.5, 29.0], "elements": "O Si Si Si O O O Si O O O Si Si O Si O Si Si Si O Si O O Si O O O Si Si O O O O O Si O O Si O O Si O O O O Si O O Si O O O O Si O Si O O O Si Si O O Si O O O O O O O O Hf O O Hf O O O O Hf O O Hf Hf O Hf O O O Hf O Hf O O O O O Hf O Hf O O O Hf O O Hf O O Hf Hf O O Hf O O O O Hf Hf O O O O Hf O Hf O O Hf O O O Hf O O O Hf O Hf O O Hf O O O O Al O Al Al Al O O Ti Ti O Al Al O O O O O", "tags": "111000111110010001101110010110011100010110000011001010110000011100100001212122111212211222111112212121112212111121222211221111222212112222221121111111111111111111111", "positions_angstrom": [[1.318, 7.319, 18.115], [0.615, 7.232, 12.498], [6.336, 7.466, 9.329], [1.159, 3.825, 6.153], [6.919, 7.622, 6.169], [6.469, 1.469, 6.39], [10.095, 4.438, 10.207], [6.841, 4.908, 13.313], [8.465, 1.711, 12.57], [9.419, 9.804, 12.706], [4.01, 9.102, 11.541], [8.874, 3.632, 6.479], [10.361, 4.846, 8.654], [3.21, 0.603, 14.914], [3.841, 4.795, 5.957], [1.033, 4.197, 7.74], [7.846, 0.888, 7.068], [6.557, 10.464, 9.824], [3.743, 10.182, 10.364], [4.77, 3.497, 5.558], [5.171, 5.272, 10.948], [10.09, 0.687, 10.559], [1.918, 7.558, 11.621], [8.081, 8.376, 7.053], [1.217, 0.791, 8.39], [5.796, 4.388, 12.154], [1.856, 8.238, 7.571], [4.694, 1.026, 15.312], [0.709, 10.428, 9.658], [8.982, 2.022, 6.772], [10.392, 9.069, 9.022], [4.351, 4.22, 9.99], [5.82, 8.942, 9.806], [2.336, 3.392, 17.631], [2.26, 1.358, 7.287], [3.602, 4.779, 7.556], [3.718, 9.927, 8.78], [8.94, 0.426, 11.667], [2.317, 4.683, 5.365], [7.562, 10.378, 11.053], [1.768, 1.377, 14.865], [7.567, 8.204, 8.612], [1.594, 2.268, 6.138], [10.159, 4.002, 5.527], [4.715, 6.122, 5.635], [6.066, 3.047, 6.441], [0.618, 5.617, 13.056], [5.121, 0.7, 10.309], [0.318, 7.854, 8.046], [0.245, 6.421, 8.82], [2.094, 10.419, 10.586], [8.157, 9.908, 6.511], [0.954, 0.513, 13.764], [4.162, 3.597, 8.498], [8.249, 5.143, 12.621], [3.452, 7.697, 12.108], [7.372, 3.883, 5.917], [3.384, 2.216, 8.099], [7.768, 0.681, 8.653], [3.17, 9.232, 7.404], [5.41, 7.195, 6.645], [9.852, 7.096, 11.538], [6.415, 6.255, 10.412], [10.451, 9.717, 13.943], [5.585, 6.609, 8.16], [2.811, 0.039, 6.511], [0.906, 1.395, 16.201], [9.612, 7.793, 6.925], [8.996, 4.578, 7.801], [4.389, 8.449, 6.713], [5.712, 3.369, 8.013], [5.712, 1.139, 14.05], [4.249, 0.066, 23.207], [7.254, 3.546, 17.751], [5.721, 0.067, 21.822], [5.957, 1.795, 17.919], [2.956, 8.823, 23.579], [8.242, 7.065, 21.627], [4.89, 0.465, 18.922], [7.182, 1.881, 19.884], [8.595, 3.487, 19.431], [8.245, 3.566, 21.629], [9.646, 8.764, 19.778], [4.249, 3.566, 23.209], [6.833, 5.319, 22.113], [7.141, 5.249, 19.962], [0.712, 1.683, 18.107], [5.716, 7.067, 21.82], [0.15, 1.816, 23.63], [0.15, 8.817, 23.632], [8.835, 3.846, 16.011], [4.209, 5.631, 19.237], [5.864, 5.103, 18.225], [2.132, 1.85, 19.819], [9.745, 3.108, 17.687], [2.996, 0.067, 21.621], [5.397, 8.815, 23.635], [4.149, 8.551, 19.063], [9.501, 3.566, 23.21], [4.786, 7.893, 16.497], [1.583, 5.321, 22.108], [9.786, 1.769, 19.761], [9.723, 9.701, 15.338], [2.213, 2.983, 14.729], [1.586, 1.818, 22.106], [0.465, 7.07, 21.817], [10.076, 3.5, 14.492], [6.836, 1.816, 22.115], [3.617, 7.638, 13.696], [6.81, 7.0, 18.025], [5.785, 9.058, 17.772], [8.322, 7.154, 19.518], [5.721, 3.567, 21.823], [1.806, 5.276, 19.992], [1.585, 8.819, 22.105], [0.47, 0.068, 21.816], [0.148, 5.318, 23.632], [5.394, 5.318, 23.635], [7.061, 8.882, 19.844], [3.074, 3.748, 19.469], [9.499, 7.067, 23.209], [8.247, 0.06, 21.629], [4.935, 3.269, 18.892], [1.747, 10.311, 18.163], [4.641, 2.439, 16.182], [8.535, 0.087, 19.57], [2.994, 3.569, 21.625], [9.504, 0.064, 23.209], [8.208, 5.319, 23.583], [8.21, 1.819, 23.584], [3.142, 10.346, 19.552], [2.954, 5.323, 23.579], [7.38, 0.271, 17.903], [5.353, 0.142, 16.485], [6.835, 8.817, 22.113], [2.99, 7.076, 21.623], [0.469, 3.569, 21.817], [2.958, 1.82, 23.578], [4.246, 7.068, 23.208], [5.398, 1.816, 23.635], [2.814, 7.062, 19.506], [0.626, 8.24, 13.762], [8.208, 8.816, 23.586], [4.41, 6.557, 15.139], [8.135, 1.488, 15.642], [8.024, 5.626, 16.023], [2.726, 5.29, 15.241], [0.143, 5.198, 16.252], [7.951, 7.248, 16.568], [9.567, 5.418, 19.095], [0.478, 8.976, 18.542], [9.608, 5.37, 11.611], [8.567, 10.327, 16.466], [6.054, 6.059, 14.127], [9.825, 10.406, 17.888], [0.973, 4.626, 14.647], [7.393, 1.86, 14.02], [9.367, 7.48, 17.597], [3.366, 3.792, 16.139], [0.035, 6.134, 17.744], [7.156, 3.645, 14.389], [1.768, 8.805, 20.079], [7.424, 8.88, 16.34], [4.762, 4.967, 16.571], [4.131, 6.382, 11.452]]}, "structure_after_r2SCAN": {"cell_angstrom": [10.5, 10.5, 29.0], "elements": "O Si Si Si O O O Si O O O Si Si O Si O Si Si Si O Si O O Si O O O Si Si O O O O O Si O O Si O O Si O O O O Si O O Si O O O O Si O Si O O O Si Si O O Si O O O O O O O O Hf O O Hf O O O O Hf O O Hf Hf O Hf O O O Hf O Hf O O O O O Hf O Hf O O O Hf O O Hf O O Hf Hf O O Hf O O O O Hf Hf O O O O Hf O Hf O O Hf O O O Hf O O O Hf O Hf O O Hf O O O O Al O Al Al Al O O Ti Ti O Al Al O O O O O", "tags": "111000111110010001101110010110011100010110000011001010110000011100100001212122111212211222111112212121112212111121222211221111222212112222221121111111111111111111111", "positions_angstrom": [[1.486, 7.204, 18.002], [0.7, 7.149, 12.459], [6.349, 7.446, 9.324], [1.159, 3.825, 6.153], [6.919, 7.622, 6.169], [6.469, 1.469, 6.39], [10.138, 4.391, 10.195], [6.924, 4.832, 13.28], [8.533, 1.614, 12.564], [9.517, 9.702, 12.596], [4.034, 9.095, 11.563], [8.874, 3.632, 6.479], [10.361, 4.846, 8.654], [3.299, 0.447, 14.863], [3.841, 4.795, 5.957], [1.033, 4.197, 7.74], [7.846, 0.888, 7.068], [6.569, 10.442, 9.811], [3.765, 10.158, 10.364], [4.77, 3.497, 5.558], [5.24, 5.243, 10.923], [10.113, 0.696, 10.528], [1.993, 7.49, 11.582], [8.081, 8.376, 7.053], [1.217, 0.791, 8.39], [5.867, 4.339, 12.125], [1.856, 8.238, 7.571], [4.787, 0.867, 15.252], [0.732, 10.415, 9.646], [8.982, 2.022, 6.772], [10.392, 9.069, 9.022], [4.373, 4.205, 9.996], [5.816, 8.917, 9.808], [2.499, 3.262, 17.547], [2.26, 1.358, 7.287], [3.602, 4.779, 7.556], [3.718, 9.927, 8.78], [8.98, 0.353, 11.617], [2.317, 4.683, 5.365], [7.59, 10.315, 11.032], [1.882, 1.261, 14.768], [7.567, 8.204, 8.612], [1.594, 2.268, 6.138], [10.159, 4.002, 5.527], [4.715, 6.122, 5.635], [6.066, 3.047, 6.441], [0.721, 5.523, 12.995], [5.138, 0.681, 10.313], [0.318, 7.854, 8.046], [0.245, 6.421, 8.82], [2.112, 10.39, 10.585], [8.157, 9.908, 6.511], [1.059, 0.422, 13.656], [4.162, 3.597, 8.498], [8.346, 5.059, 12.628], [3.517, 7.664, 12.097], [7.372, 3.883, 5.917], [3.384, 2.216, 8.099], [7.768, 0.681, 8.653], [3.17, 9.232, 7.404], [5.41, 7.195, 6.645], [9.914, 7.026, 11.537], [6.483, 6.216, 10.386], [10.542, 9.641, 13.839], [5.585, 6.609, 8.16], [2.811, 0.039, 6.511], [1.024, 1.304, 16.105], [9.612, 7.793, 6.925], [8.996, 4.578, 7.801], [4.389, 8.449, 6.713], [5.712, 3.369, 8.013], [5.795, 0.99, 13.983], [4.454, -0.06, 23.106], [7.416, 3.412, 17.653], [5.927, -0.059, 21.721], [6.117, 1.67, 17.819], [3.162, 8.697, 23.478], [8.447, 6.939, 21.527], [5.055, 0.36, 18.851], [7.362, 1.761, 19.793], [8.76, 3.363, 19.335], [8.45, 3.44, 21.528], [9.839, 8.644, 19.681], [4.455, 3.44, 23.109], [7.039, 5.193, 22.013], [7.324, 5.118, 19.856], [0.884, 1.576, 18.014], [5.922, 6.941, 21.719], [0.356, 1.69, 23.529], [0.355, 8.691, 23.532], [8.965, 3.727, 15.937], [4.381, 5.516, 19.099], [6.042, 4.987, 18.088], [2.312, 1.731, 19.727], [9.9, 2.986, 17.602], [3.201, -0.059, 21.52], [5.602, 8.689, 23.534], [4.321, 8.447, 19.016], [9.706, 3.44, 23.109], [4.904, 7.728, 16.493], [1.788, 5.195, 22.007], [9.966, 1.644, 19.672], [9.8, 9.665, 15.223], [2.357, 2.856, 14.62], [1.792, 1.692, 22.006], [0.671, 6.943, 21.716], [10.202, 3.363, 14.418], [7.042, 1.69, 22.014], [3.678, 7.558, 13.687], [6.979, 6.89, 17.96], [5.931, 8.924, 17.712], [8.51, 7.03, 19.42], [5.926, 3.441, 21.722], [1.999, 5.161, 19.897], [1.791, 8.693, 22.004], [0.676, -0.058, 21.715], [0.353, 5.192, 23.532], [5.6, 5.192, 23.535], [7.252, 8.758, 19.768], [3.267, 3.632, 19.367], [9.704, 6.941, 23.109], [8.453, -0.066, 21.528], [5.123, 3.16, 18.801], [1.906, 10.194, 18.062], [4.749, 2.285, 16.109], [8.715, -0.033, 19.473], [3.199, 3.443, 21.525], [9.709, -0.062, 23.108], [8.413, 5.193, 23.482], [8.416, 1.693, 23.484], [3.305, 10.235, 19.454], [3.159, 5.196, 23.478], [7.528, 0.143, 17.829], [5.47, -0.013, 16.412], [7.04, 8.691, 22.012], [3.195, 6.95, 21.523], [0.674, 3.443, 21.716], [3.163, 1.693, 23.477], [4.452, 6.942, 23.107], [5.603, 1.69, 23.535], [2.991, 6.943, 19.394], [0.712, 8.156, 13.723], [8.413, 8.69, 23.485], [4.501, 6.453, 15.089], [8.191, 1.415, 15.617], [8.136, 5.499, 15.986], [2.843, 5.16, 15.185], [0.274, 5.071, 16.153], [8.094, 7.136, 16.483], [9.749, 5.301, 18.994], [0.645, 8.861, 18.422], [9.681, 5.304, 11.598], [8.672, 10.231, 16.384], [6.161, 5.996, 14.1], [9.975, 10.287, 17.782], [1.1, 4.493, 14.548], [7.442, 1.764, 13.984], [9.527, 7.36, 17.496], [3.505, 3.658, 16.04], [0.199, 6.018, 17.632], [7.216, 3.551, 14.344], [1.944, 8.682, 19.974], [7.556, 8.76, 16.258], [4.924, 4.807, 16.455], [4.224, 6.37, 11.437]]}, "run_times": ["melt and quench of 2 cells with the learned potential PET-MAD, 64 runs (165 atoms): 2,324 to 6,083 s each on 4 vCPUs (AMD EPYC, Intel Xeon).", "r²SCAN relaxation, 128 runs (165 atoms): 109 to 715 s each on 16 vCPUs (AMD EPYC, Intel Xeon).", "HSE06 single point, 4 runs (165 atoms): 461 to 932 s each on 16 vCPUs (AMD EPYC, Intel Xeon)."]}